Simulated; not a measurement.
{"formula": "MgTi4Pt5", "space_group": "P4/mmm", "property": "plasma frequency and Fermi velocity", "method": {"name": "r²SCAN", "program": "The DFT code and BoltzTraP2 26.3.1", "known_error": "In our tests on 28 metals, its plasma frequencies missed the measured ones by 13% in the median and were mostly too high, most of all in the magnets Fe and FeSn, at 1.7 and 2.6 times the measured."}, "notes": ["BoltzTraP2 interpolated the bands from 1300 irreducible k-points. The sums over the Fermi surface are at 300 K, without spin–orbit coupling. The plasma frequency is Drude's, unscreened. All electrons are taken to have one mean free path λ, which isn't calculated. Correlations that make electrons heavier are left out.", "These are the figures of the magnetic order that is given, and can change much with that order.", "The remaining notes are on the crystal's structure and ground state.", "r²SCAN can give a metal moments that are too large, or that the real one lacks, and can choose the wrong order."], "caution": "The crystal's structure or ground state is in some doubt; see the notes after the results.", "structure": {"cell": {"a": 2.844, "c": 19.038}, "sites": [["Mg", "1a", 0, 0, 0], ["Ti", "2g", 0, 0, 0.1971], ["Ti", "2g", 0, 0, 0.399], ["Pt", "1d", 0.5, 0.5, 0.5], ["Pt", "2h", 0.5, 0.5, 0.1004], ["Pt", "2h", 0.5, 0.5, 0.2983]], "relaxed_in": "r²SCAN", "starting_structure": "a calculated one from the Alexandria database"}, "values": {"plasma_frequency_eV": 4.55, "rms_fermi_velocity_1e5_m_per_s": 4.97, "resistivity_times_mean_free_path_1e-16_ohm_m2": 12.5, "lowest_plasma_frequency_eV": 4.12, "highest_plasma_frequency_eV": 4.75, "resistivity_times_mean_free_path_along_best_axis_1e-16_ohm_m2": 11.4, "resistivity_times_mean_free_path_along_worst_axis_1e-16_ohm_m2": 15.6}, "ground_state": {"method": "r²SCAN", "program": "dft", "energy_above_hull_meV_per_atom": 14, "magnetic_order": "antiferromagnetic", "kind_of_order_is_decided_in_this_method": false}, "notes_on_the_results": {"notes": ["The plasma frequency is 4.75 eV in the ab plane and 4.12 along c, with a root mean square of 4.55. On their own k-mesh, these sums have 0.49 states per eV and atom at the Fermi level.", "The resistivity times λ is 11.4 × 10⁻¹⁶ Ω m² in the ab plane and 15.6 along c, with a harmonic mean of 12.5.", "The remaining notes are on the crystal's structure and ground state.", "The magnetic order is undecided, since the lowest states are too close to rank with confidence."]}, "run_times": {"this_property": ["r²SCAN single point with band energies, 18 runs (20 atoms, 288 k-points, spin-polarised): from 42 s (bands at 160 k-points) to 2.5 min (bands at 260 k-points) on 16 vCPUs, summing to 24 min.", "BoltzTraP2, band interpolation and Boltzmann transport, 5 runs (20 atoms): from 10 s (50 bands, 105 irreducible k-points) to 32 s (52 bands, 1,300 irreducible k-points) on 4 vCPUs (Intel Xeon), summing to 97 s.", "Together these used 6.6 vCPU-hours."]}}